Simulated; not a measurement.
{"formula": "KSnAs", "space_group": "P6_3mc", "property": "Bader charges", "method": {"name": "r²SCAN+rVV10, with Bader's analysis of the density", "program": "our DFT code", "known_error": "In our tests on over 100 crystals, our DFT code's and VASP's mean charges of an element differed by 0.01 e in the median, and by about 0.3 e at most, in perchlorates, where our DFT code's match a calculation with all the electrons."}, "notes": ["A Bader charge is not an oxidation state: in a salt it's usually smaller, and in an alloy it also counts how the atoms share the space.", "Our own script averages the atoms' charges, and gives any maximum of the density on a bond between two like atoms of a non-metal or metalloid to those atoms.", "The values leave out spin–orbit coupling."], "caution": "The crystal's structure or ground state is in some doubt; see the notes after the results.", "structure": {"cell": {"a": 4.115, "c": 12.682}, "sites": [["K", "2b", "1/3", "2/3", 0], ["Sn", "2a", 0, 0, 0.2181], ["As", "2b", "1/3", "2/3", 0.3221]], "relaxed_in": "r²SCAN+rVV10", "starting_structure": "a measured one from the Crystallography Open Database"}, "values": {"mean_charges_e": {"K": 0.75, "Sn": 0.25, "As": -1.0}, "mean_basin_volumes_Å3": {"K": 22.9, "Sn": 35.5, "As": 34.6}}, "ground_state": {"method": "r²SCAN+rVV10", "program": "our DFT code", "energy_above_hull_meV_per_atom": 0, "magnetic_order": "none"}, "notes_on_the_results": {"notes": ["The remaining notes are on the crystal's structure and ground state.", "At its size, the gap in r²SCAN+rVV10 is typically 20 to 40% too narrow, by our tests, and can be under half the real one."]}, "run_times": {"this_property": ["Our DFT code, r²SCAN+rVV10 single point with Bader charges (6 atoms, 243 k-points): 14 s on 4 vCPUs (AMD EPYC)."]}}